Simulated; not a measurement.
{"formula": "LiYbPd2Sn4", "space_group": "Amm2", "property": "electric field gradients and quadrupole couplings", "method": {"name": "r²SCAN", "program": "our DFT code", "known_error": "In our tests on 74 crystals, 83 quadrupole couplings of various elements lay typically 10% from the measured ones, and within 25% four times in five, though small ones can be far off."}, "notes": ["The gradients are for atoms at rest. Vzz is the tensor's principal value of largest size. A coupling is the size of eQVzz/h, for the isotope's tabulated quadrupole moment Q (Stone, IAEA, INDC(NDS)-0833, 2021). A site's number counts its element's sites in the structure's order.", "Spin–orbit coupling is left out, which can move the gradients at and beside Yb and Sn. In our tests it moved some heavy elements' by next to nothing, and Bi's in Bi₂Se₃ by over half.", "The remaining notes are on the crystal's structure and ground state.", "r²SCAN binds trivalent Yb too weakly, by about 0.6 eV for each Yb atom beyond its usual error, and divalent YbCl₂ by 0.4, in our tests against measurement. It also puts Yb's filled 4f levels too high, which narrows the gap of a compound of divalent Yb or closes it. r²SCAN puts grey tin, the reference for Sn, about 0.1 eV per atom too far below white tin, the metal (against the real difference in Mehl et al., arXiv:2010.07168). So a metal's formation energy can be about 0.1 eV too high for each Sn atom, as our fit to measured intermetallics also finds, with a wide scatter. That changes its energy above the hull only where elemental Sn is a competing phase."], "caution": "Some of these results are doubtful; see the notes after them.", "values": {"sites": {"Li": {"Vzz_1e21_V_per_m2": -0.08, "asymmetry": 0.24, "Vzz_axis": "along c (towards a neighbouring Pd)", "isotope": "7Li", "quadrupole_coupling_size_MHz": 0.073, "highest_NQR_line_MHz": 0.037}, "Yb": {"Vzz_1e21_V_per_m2": null}, "Pd1": {"Vzz_1e21_V_per_m2": -2.4, "asymmetry": 0.05, "isotope": "105Pd", "quadrupole_coupling_size_MHz": 38.3, "highest_NQR_line_MHz": 11.5}, "Pd2": {"Vzz_1e21_V_per_m2": -2.81, "asymmetry": 0.61, "isotope": "105Pd", "quadrupole_coupling_size_MHz": 44.9, "highest_NQR_line_MHz": 12.7}, "Sn1": {"Vzz_1e21_V_per_m2": 15.6, "asymmetry": 0.28}, "Sn2": {"Vzz_1e21_V_per_m2": 7.05, "asymmetry": 0.74}}}, "structure": {"cell": {"a": 7.35, "b": 4.397, "c": 10.814}, "sites": [["Li", "2a", 0, 0, 0], ["Yb", "2b", 0.5, 0, 0.1321], ["Pd", "2a", 0, 0, 0.2627], ["Pd", "2b", 0.5, 0, 0.8565], ["Sn", "4c", 0.2034, 0, 0.7018], ["Sn", "4c", 0.289, 0, 0.4249]], "relaxed_in": "r²SCAN", "starting_structure": "a calculated one from the Open Quantum Materials Database"}, "ground_state": {"method": "r²SCAN", "program": "our DFT code", "energy_above_hull_meV_per_atom": 21, "magnetic_order": "none"}, "notes_on_the_results": {"notes": ["In 10²¹ V/m², Vzz comes out as −9.76 (asymmetry 0.87) at Yb. That isn't given as a value, since the f shell may be partly filled, and this calculation can't be relied on for which of its orbitals are filled.", "The gradient at Pd1 and Pd2 is what is left of large parts that cancel. In our repeats of gradients over 0.3 × 10²¹ V/m² that passed our other checks, our DFT code's and VASP's sizes differed by over a quarter at 3 of 36 sites of Pd and 12 of 55 of Pt.", "At Pd1, Pd2, Sn1 and Sn2, a coarser mesh of k-points may change the gradient by up to a quarter, or by 0.04 × 10²¹ V/m² where it is small.", "Where the asymmetry is near 1, Vzz's sign and axis say little.", "The remaining notes are on the crystal's structure and ground state.", "Spin–orbit coupling takes the ground state's density of states at the Fermi level from 0.43 to 0.82 per eV per atom. So large a change may come from a sharp peak, and is then unreliable."]}, "run_times": {"this_property": ["Our DFT code, r²SCAN single point with electric field gradients, 2 runs (8 atoms): 16 s (1,080 k-points) and 30 s (2,240 k-points) on 16 vCPUs (AMD EPYC)."]}}